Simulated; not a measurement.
{"formula": "C16H14IN3O2", "space_group": "P1", "property": "refractive index and optical absorption", "method": {"name": "r²SCAN+rVV10 by independent particles, moved to HSE06's gap, without excitons, local fields, phonons or spin–orbit coupling", "program": "dft", "known_error": "In our tests on three crystals of molecules or rare-gas atoms the refractive index was 6 to 9% too high, partly because their relaxed cells are denser than the measured ones."}, "notes": ["Local fields, which are strong in a molecule or a molecular ion, would lower the index most along its bonds, and can halve the birefringence, though they hardly changed a carbonate's. If p, d or f levels of I form a band edge, spin–orbit coupling mixes them, which can brighten a weak or forbidden transition, though not one that parity forbids, and can shrink the spread between polarisations.", "The onsets rest on HSE06's gap, which is too narrow in such crystals, and leave out excitons, which lower a real edge and so take back much of that error, or reverse it. In our two tests, that gap lay 0.3 and 0.4 eV above the measured edge of absorption.", "Coordinates of k are in the reciprocal axes of the conventional cell.", "The remaining notes are on the crystal's structure and ground state.", "In a crystal of molecules, the gap in r²SCAN+rVV10 was typically 35 to 45% narrower than by G₀W₀ in our tests."], "values": {"refractive_index_at_long_wavelengths": 1.84, "electronic_permittivity": 3.4, "refractive_index_at_589_nm": 1.91, "refractive_index_at_589_nm_by_polarisation": {"at 16° from a": 1.65, "at 20° from b": 1.92, "at 24° from c": 2.11}, "birefringence_at_long_wavelengths": 0.4, "birefringence_at_589_nm": 0.463, "abbe_number": 18, "onset_of_direct_absorption_at_1_per_μm_eV": 3.98, "onset_above_band_gap_eV": 0.03, "onset_of_direct_absorption_at_10_per_μm_eV": 4.14, "direct_absorption_at_589_nm_per_μm": 0, "efficiency_of_an_ideal_solar_cell_0.5_μm_thick_by_direct_absorption_percent": 0.0}, "structure": {"cell": {"a": 3.988, "b": 7.234, "c": 12.838, "alpha": 95.1, "beta": 87.85, "gamma": 91.78}, "sites": [["C", "1a", 0, 0, 0], ["C", "1a", -0.0087, 0.0491, 0.8167], ["C", "1a", 0.1702, 0.1725, 0.018], ["C", "1a", 0.1596, 0.2192, 0.8348], ["C", "1a", 0.2501, 0.28, 0.9357], ["C", "1a", 0.3646, 0.1573, 0.2011], ["C", "1a", 0.4045, 0.2969, 0.2805], ["C", "1a", 0.4291, 0.4437, 0.4596], ["C", "1a", 0.5071, 0.2935, 0.3878], ["C", "1a", 0.5176, 0.4458, 0.5629], ["C", "1a", 0.6762, 0.1435, 0.4229], ["C", "1a", 0.6844, 0.2987, 0.5976], ["C", "1a", 0.7294, 0.7377, 0.0695], ["C", "1a", 0.7634, 0.1475, 0.5273], ["C", "1a", 0.9174, 0.8478, 0.3828], ["C", "1a", 0.9139, 0.9389, 0.8981], ["H", "1a", 0.1648, 0.8929, 0.4109], ["H", "1a", 0.2226, 0.3043, 0.7714], ["H", "1a", 0.2919, 0.5557, 0.4325], ["H", "1a", 0.385, 0.411, 0.952], ["H", "1a", 0.4054, 0.0111, 0.1963], ["H", "1a", 0.4917, 0.7639, 0.0346], ["H", "1a", 0.6822, 0.6914, 0.1469], ["H", "1a", 0.7534, 0.3002, 0.6784], ["H", "1a", 0.774, 0.7821, 0.4446], ["H", "1a", 0.7807, 0.8074, 0.8823], ["H", "1a", 0.8664, 0.6309, 0.0213], ["H", "1a", 0.8966, 0.0337, 0.5543], ["H", "1a", 0.9464, 0.7494, 0.3142], ["H", "1a", 0.9144, 0.0004, 0.7386], ["O", "1a", 0.7432, 1.0009, 0.3504], ["O", "1a", 0.9281, 0.9053, 0.0843], ["N", "1a", 0.2202, 0.4279, 0.1482], ["N", "1a", 0.2502, 0.2432, 0.1206], ["N", "1a", 0.3118, 0.4591, 0.2439], ["I", "1a", 0.3746, 0.6712, 0.6682]], "relaxed_in": "r²SCAN+rVV10", "starting_structure": "a measured one from the Crystallography Open Database"}, "ground_state": {"method": "r²SCAN+rVV10", "program": "dft", "energy_above_hull_meV_per_atom": 306, "magnetic_order": "none"}, "notes_on_the_results": {"notes": ["Every transition is moved up by 0.76 eV, which makes the least direct gap 3.98 eV, as in HSE06. The band gap in HSE06 is 3.95 eV, and without phonons nothing is absorbed between the two.", "The transition across r²SCAN+rVV10's least direct gap, at a point near k = (−0.04, 0.14, 0.31), is weak: its Kane energy 2|p|²/m is 0.15 eV, as a mean over polarisations. The first transition at that point whose mean Kane energy is 1 eV or more lies 0.43 eV higher.", "Some polarisation reaches 1 per μm at 3.98 eV, and at 4.34 eV all of them do, a spread of 0.36 eV. The first polarisation lies at 44° from a and the last at 31° from a, 67° apart.", "Up to 11 eV, the mean ε₂, smoothed by 0.1 eV, has 6 peaks, of which the lowest in energy and the most prominent are 3.5 at 4.6 eV, 4.3 at 5.5 eV, 2.5 at 6.4 eV and 2.9 at 8.2 eV.", "The remaining notes are on the crystal's structure and ground state.", "Its volume ends 6% smaller than in the measured structure from which it began. The calculation leaves out thermal and zero-point expansion."]}, "run_times": {"this_property": ["HSE06 single point with band energies (36 atoms, 18 k-points, bands at 8 k-points): 21 s on 16 vCPUs (AMD EPYC).", "r²SCAN+rVV10 single point with independent-particle optics (36 atoms, 48 k-points, 12-point k-mesh for the optics, 150 bands, k·p interpolation between the k-points): 21 s on 16 vCPUs (AMD EPYC).", "r²SCAN+rVV10 single point with independent-particle optics (36 atoms, 48 k-points, 1 k-point for the optics, 52 empty bands): 20 s on 16 vCPUs (AMD EPYC).", "Together these used 17 vCPU-minutes."]}}